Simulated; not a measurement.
{"material": "amorphous Ti₀.₆Y₀.₄O₁.₈ on SiGe", "family": "amorphous insulators on silicon, germanium and other cubic channels", "design": {"channel": "SiGe", "host": "Ti", "guest": "Y", "share": 0.4, "nitrogen": 0}, "what": "one cell of amorphous Ti₀.₆Y₀.₄O₁.₈", "formula": "Ti21Y14O63", "method": "Quenched from the melt with the learned potential PET-MAD, which also gave the vibrations, and relaxed with its cell in r²SCAN (our DFT code). The gap with vibrations is from one snapshot, so its difference from the gap at rest is noisy. A gap is at Γ. It passes over one filled level for every 20 anions, and up to as many empty ones that are spread over fewer than ten atoms. The optical permittivity is from r²SCAN in VASP.", "check_against_measurements": {"summary": "This method failed its check, against internal photoemission from one group on 12 channels and photoemission from seven groups on silicon. Between channels, a change in the insulator's conduction edge over the channel's valence edge was 0.68 eV off (root mean square), where 0.5 was allowed and predicting no change gives 0.70. A change of insulator was 0.69 eV off for electrons, against 0.64, and 0.87 for holes, against 0.92. Without silica, both were about twice as far off as predicting no change. Against internal photoemission, the conduction edges of insulators other than silica lay 0.5 eV too low on silicon, on average, and 0.5 eV too high on germanium. Barriers for holes were 0.7 eV too high on average, and Al₂O₃'s and HfO₂'s on silicon 0.9 to 2.3 eV too high. Nine of the alloy channels weren't compared, SiGe among them. The channel's gap, which the barrier for electrons subtracts, is unchecked, as are the density, the permittivity and the bonds.", "properties": {}}, "caveats": ["By our own rule, a cell is partly crystallised if its cations' strongest Bragg peak is over half a perfect crystal's. Glassy ones have 0.15 to 0.4 of it, and some lie between.", "The hybrid's gaps of these glasses can miss those of real films by about 2 eV either way. Silica's is 9.9 eV against a measured 8.9 (Afanas'ev and Stesmans, 2000)."], "quench_ps": 14.7, "partly_crystallised": false, "density_g_cm3": 4.299, "optical_permittivity_zz": 4.495, "gap_ev": {"r2scan": 3.464, "hse06": 4.671, "dielectric_dependent_pbe0": 5.173, "dielectric_dependent_pbe0_with_vibrations": 4.944}, "cations": {"Ti": {"anions_around": 5.381, "median_bond_angstrom": 1.943}, "Y": {"anions_around": 7.286, "median_bond_angstrom": 2.335}}, "largest_force_left_ev_angstrom": 0.096, "structure_from_learned_potential": {"lattice_angstrom": [[10.789, 0.0, 0.0], [0.0, 10.789, 0.0], [0.0, 0.0, 10.789]], "sites_fractional": [["O", 0.9251, 0.8191, 0.6427], ["O", 0.0122, 0.3645, 0.4292], ["O", 0.434, 0.8039, 0.1396], ["O", 0.7874, 0.28, 0.3913], ["Ti", 0.0021, 0.5538, 0.3999], ["Y", 0.4936, 0.871, 0.8753], ["O", 0.4618, 0.9051, 0.3992], ["Ti", 0.187, 0.3383, 0.4613], ["Ti", 0.9917, 0.2765, 0.7319], ["O", 0.8394, 0.7, 0.1052], ["O", 0.6025, 0.3844, 0.6998], ["Ti", 0.4693, 0.8198, 0.5661], ["O", 0.8996, 0.6525, 0.8589], ["O", 0.3106, 0.8686, 0.591], ["O", 0.4785, 0.2709, 0.1293], ["Ti", 0.0797, 0.9374, 0.8979], ["O", 0.2835, 0.0675, 0.2263], ["O", 0.6101, 0.7316, 0.2815], ["Ti", 0.9394, 0.5937, 0.0127], ["Y", 0.7255, 0.4131, 0.5448], ["O", 0.2159, 0.6044, 0.7399], ["O", 0.3824, 0.6879, 0.9158], ["Y", 0.5839, 0.1027, 0.067], ["O", 0.4072, 0.9992, 0.0125], ["Y", 0.4877, 0.2362, 0.3487], ["Ti", 0.2338, 0.439, 0.725], ["Y", 0.8921, 0.0839, 0.063], ["O", 0.1195, 0.6005, 0.0134], ["Ti", 0.8722, 0.6602, 0.689], ["O", 0.3591, 0.1789, 0.5042], ["O", 0.3158, 0.3603, 0.3317], ["O", 0.0408, 0.9759, 0.233], ["O", 0.8188, 0.5486, 0.3953], ["Ti", 0.4083, 0.7639, 0.3085], ["Ti", 0.7574, 0.8397, 0.9991], ["Y", 0.1329, 0.7508, 0.5959], ["Y", 0.5165, 0.6025, 0.0912], ["O", 0.0642, 0.0292, 0.7542], ["Ti", 0.9282, 0.1963, 0.4129], ["O", 0.7214, 0.5989, 0.6584], ["O", 0.9921, 0.5219, 0.224], ["Y", 0.6761, 0.9304, 0.3426], ["Y", 0.5362, 0.5613, 0.7751], ["Ti", 0.3962, 0.5037, 0.4219], ["Ti", 0.757, 0.6523, 0.2655], ["O", 0.3252, 0.4342, 0.566], ["O", 0.8051, 0.0356, 0.7098], ["O", 0.3523, 0.4714, 0.0482], ["O", 0.9245, 0.9056, 0.9494], ["O", 0.1318, 0.1741, 0.3838], ["O", 0.8387, 0.802, 0.3309], ["O", 0.4291, 0.6734, 0.4778], ["O", 0.0495, 0.7219, 0.3996], ["O", 0.6177, 0.1757, 0.5587], ["O", 0.1337, 0.8051, 0.8014], ["Y", 0.8301, 0.3734, 0.2001], ["Ti", 0.6501, 0.0333, 0.6399], ["O", 0.1116, 0.3771, 0.8405], ["O", 0.2961, 0.2281, 0.9222], ["Y", 0.7299, 0.3352, 0.8836], ["O", 0.8723, 0.0201, 0.4317], ["O", 0.5777, 0.4635, 0.9489], ["O", 0.2606, 0.836, 0.2912], ["O", 0.5426, 0.4258, 0.4269], ["O", 0.6295, 0.7304, 0.9613], ["O", 0.9879, 0.5828, 0.5933], ["O", 0.5914, 0.0919, 0.2682], ["O", 0.5505, 0.2251, 0.8899], ["O", 0.5106, 0.7514, 0.7112], ["O", 0.7486, 0.9451, 0.1336], ["O", 0.9573, 0.2111, 0.8871], ["O", 0.8707, 0.4455, 0.0068], ["O", 0.6699, 0.9623, 0.9178], ["O", 0.1987, 0.8467, 0.0106], ["O", 0.1059, 0.0792, 0.0215], ["O", 0.7528, 0.2273, 0.0611], ["Ti", 0.9474, 0.9982, 0.6295], ["Ti", 0.9825, 0.8846, 0.3643], ["O", 0.8585, 0.3682, 0.7123], ["O", 0.3791, 0.4097, 0.7978], ["O", 0.9588, 0.1754, 0.5869], ["O", 0.0836, 0.9386, 0.504], ["Ti", 0.1399, 0.2476, 0.9606], ["O", 0.1769, 0.5182, 0.4082], ["Ti", 0.1262, 0.1355, 0.2157], ["Ti", 0.2178, 0.6896, 0.9028], ["Y", 0.2717, 0.0086, 0.4401], ["Ti", 0.4356, 0.3367, 0.9821], ["O", 0.1449, 0.2955, 0.1243], ["O", 0.6407, 0.8951, 0.5461], ["O", 0.1467, 0.3113, 0.6306], ["O", 0.5024, 0.0203, 0.72], ["Ti", 0.3065, 0.9208, 0.121], ["O", 0.9479, 0.1944, 0.2292], ["O", 0.685, 0.5172, 0.1875], ["Y", 0.2065, 0.4894, 0.187], ["Y", 0.46, 0.2344, 0.6897], ["O", 0.3806, 0.5908, 0.263]]}, "structure_after_r2scan": {"lattice_angstrom": [[11.029, -0.046, -0.226], [-0.046, 10.809, 0.042], [-0.226, 0.042, 10.561]], "sites_fractional": [["O", 0.9386, 0.8141, 0.619], ["O", 0.0023, 0.3643, 0.4105], ["O", 0.432, 0.7944, 0.151], ["O", 0.7812, 0.2764, 0.3916], ["Ti", 0.0035, 0.5573, 0.3903], ["Y", 0.4907, 0.8674, 0.8959], ["O", 0.4787, 0.8904, 0.4203], ["Ti", 0.1718, 0.3415, 0.4483], ["Ti", 0.979, 0.2928, 0.7244], ["O", 0.8419, 0.7067, 0.1038], ["O", 0.5838, 0.4153, 0.6816], ["Ti", 0.4848, 0.8795, 0.6043], ["O", 0.8944, 0.6556, 0.8528], ["O", 0.3157, 0.8665, 0.5981], ["O", 0.4805, 0.2783, 0.1236], ["Ti", 0.0826, 0.9269, 0.9031], ["O", 0.2836, 0.0725, 0.2326], ["O", 0.6075, 0.7251, 0.2973], ["Ti", 0.936, 0.5962, 0.0104], ["Y", 0.7166, 0.4282, 0.5339], ["O", 0.2444, 0.5992, 0.7347], ["O", 0.3873, 0.6897, 0.9145], ["Y", 0.5902, 0.1144, 0.0662], ["O", 0.4201, 0.9997, 0.0325], ["Y", 0.4606, 0.2238, 0.324], ["Ti", 0.2226, 0.4296, 0.7162], ["Y", 0.8888, 0.095, 0.0408], ["O", 0.1154, 0.6022, 0.0055], ["Ti", 0.8861, 0.6597, 0.6741], ["O", 0.3935, 0.1497, 0.5049], ["O", 0.2965, 0.3501, 0.3233], ["O", 0.0491, 0.9708, 0.2398], ["O", 0.8243, 0.5414, 0.3778], ["Ti", 0.4199, 0.7492, 0.3308], ["Ti", 0.7649, 0.8428, 0.0101], ["Y", 0.1451, 0.7485, 0.5918], ["Y", 0.5072, 0.5997, 0.0875], ["O", 0.0836, 0.0161, 0.7585], ["Ti", 0.9198, 0.1965, 0.4095], ["O", 0.7434, 0.6155, 0.6148], ["O", 0.9912, 0.5262, 0.207], ["Y", 0.6774, 0.9331, 0.3635], ["Y", 0.4741, 0.5673, 0.7464], ["Ti", 0.393, 0.4911, 0.4173], ["Ti", 0.7511, 0.6561, 0.2626], ["O", 0.3133, 0.4166, 0.5574], ["O", 0.8428, 0.0022, 0.7326], ["O", 0.3375, 0.472, 0.0339], ["O", 0.9295, 0.9042, 0.9559], ["O", 0.1313, 0.1725, 0.3891], ["O", 0.8329, 0.8033, 0.333], ["O", 0.4206, 0.6448, 0.488], ["O", 0.0516, 0.7235, 0.3903], ["O", 0.6718, 0.1907, 0.6864], ["O", 0.1226, 0.7838, 0.8035], ["Y", 0.8305, 0.3804, 0.1953], ["Ti", 0.68, 0.03, 0.7205], ["O", 0.1097, 0.3794, 0.8378], ["O", 0.289, 0.2199, 0.9335], ["Y", 0.7049, 0.3567, 0.8654], ["O", 0.8796, 0.0185, 0.4328], ["O", 0.5512, 0.4763, 0.9277], ["O", 0.2777, 0.8353, 0.3048], ["O", 0.5318, 0.402, 0.4166], ["O", 0.6273, 0.7507, 0.994], ["O", 0.0056, 0.5779, 0.5855], ["O", 0.5883, 0.0873, 0.2716], ["O", 0.538, 0.2331, 0.8891], ["O", 0.5275, 0.7615, 0.7169], ["O", 0.7522, 0.9576, 0.1309], ["O", 0.9601, 0.2101, 0.874], ["O", 0.8603, 0.4524, 0.9962], ["O", 0.6747, 0.9752, 0.9007], ["O", 0.215, 0.8469, 0.0079], ["O", 0.0992, 0.0756, 0.0242], ["O", 0.7516, 0.2377, 0.0471], ["Ti", 0.9619, 0.9958, 0.6267], ["Ti", 0.98, 0.8825, 0.3663], ["O", 0.8489, 0.387, 0.7062], ["O", 0.3643, 0.3826, 0.786], ["O", 0.9505, 0.175, 0.5922], ["O", 0.0916, 0.9365, 0.5044], ["Ti", 0.1354, 0.2409, 0.9561], ["O", 0.1698, 0.5167, 0.3938], ["Ti", 0.121, 0.1297, 0.2162], ["Ti", 0.2204, 0.6838, 0.9031], ["Y", 0.2712, 0.0015, 0.4421], ["Ti", 0.4222, 0.3383, 0.972], ["O", 0.1312, 0.2922, 0.1204], ["O", 0.6532, 0.9424, 0.5727], ["O", 0.1272, 0.3158, 0.6199], ["O", 0.494, 0.0072, 0.7277], ["Ti", 0.3174, 0.9167, 0.1348], ["O", 0.9427, 0.188, 0.2255], ["O", 0.684, 0.5233, 0.1736], ["Y", 0.1995, 0.4858, 0.1759], ["Y", 0.4717, 0.2333, 0.6822], ["O", 0.3791, 0.5809, 0.2596]]}, "run_times": ["r²SCAN and HSE06 on the channel's crystal in our DFT code (8 atoms): 40 s on 16 vCPUs (AMD EPYC).", "melt, quench and vibrations of the glass with PET-MAD, 6 runs (98 atoms): 1,936 to 2,183 s each on 4 vCPUs (AMD EPYC).", "r²SCAN relaxation of the glass in our DFT code, 6 runs (98 atoms): 217 to 572 s each on 16 vCPUs (AMD EPYC, Intel Xeon).", "levels of the glass in our DFT code, once with HSE06 and twice with dielectric-dependent PBE0, 6 runs (98 atoms): 278 to 451 s each on 16 vCPUs (AMD EPYC).", "melt and quench of the insulator on the channel with PET-MAD, 10 runs (216 atoms): 794 to 1,405 s each on 16 vCPUs (AMD EPYC).", "r²SCAN relaxation of the stack in our DFT code, 10 runs (216 atoms): 167 to 406 s each on 16 vCPUs (AMD EPYC, Intel Xeon)."]}